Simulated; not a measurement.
{"formula": "Sc3CrC4", "space_group": "Immm", "property": "Bader charges", "method": {"name": "r²SCAN, with Bader's analysis of the density", "program": "our DFT code", "known_error": "In our tests on over 100 crystals, our DFT code's and VASP's mean charges of an element differed by 0.01 e in the median, and by about 0.3 e at most, in perchlorates, where our DFT code's match a calculation with all the electrons."}, "notes": ["A Bader charge is not an oxidation state: in a salt it's usually smaller, and in an alloy it also counts how the atoms share the space.", "Our own script averages the atoms' charges, and gives any maximum of the density on a bond between two like atoms of a non-metal or metalloid to those atoms.", "Electrons between the atoms, as in an electride, count as an atom's unless the density has a maximum there.", "The remaining notes are on the crystal's structure and ground state.", "r²SCAN can give a metal moments that are too large, or that the real one lacks, and can choose the wrong order."], "structure": {"cell": {"a": 3.408, "b": 4.453, "c": 12.168}, "sites": [["Sc", "2a", 0, 0, 0], ["Sc", "4j", 0.5, 0, 0.3089], ["Cr", "2c", 0.5, 0.5, 0], ["C", "8l", 0, 0.3366, 0.3741]], "relaxed_in": "r²SCAN", "starting_structure": "a calculated one, made by putting other elements into a structure from the Materials Project or the Crystallography Open Database and relaxing it with the learned potential PET-OMat"}, "values": {"mean_charges_e": {"Sc": 1.65, "Cr": 0.62, "C": -1.39}, "mean_basin_volumes_Å3": {"Sc": 9.7, "Cr": 12.3, "C": 12.8}}, "ground_state": {"method": "r²SCAN", "program": "our DFT code", "energy_above_hull_meV_per_atom": 0, "magnetic_order": "antiferromagnetic"}, "run_times": {"this_property": ["Our DFT code, r²SCAN single point with Bader charges (16 atoms, 576 k-points, spin-polarised): 45 s on 16 vCPUs (AMD EPYC)."]}}